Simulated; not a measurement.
{"formula": "TaPt2", "space_group": "Cmcm", "property": "phonon-limited electrical resistivity", "method": {"name": "Harmonic phonons and their coupling to the electrons by linear response in PBEsol, with spin–orbit coupling, and then the Boltzmann equation, whose result our own script scales to the converged plasma energy", "program": "dft", "known_error": "In our tests on 16 heavy metals it gave 0.6 to 1.3 times the measured resistivities, and typically 0.85 times."}, "notes": ["The mesh of phonons stands for a supercell 16 Å wide. The electrons' smearing of 0.4 eV, with which the phonons were calculated, can hide a weak charge-density wave. For the sums over the Fermi surface, the phonons and their coupling were interpolated onto a much denser mesh.", "The resistivity that is given without an axis is the inverse of the conductivity's mean over directions, the mean free path is a mean too, and the plasma energy a root mean square.", "In our tests on 19 superconductors, which were without spin–orbit coupling, λ in PBEsol missed the value inferred from experiment by a factor of 1.4 on average.", "It's in PBEsol since we don't run r²SCAN's linear response with spin–orbit coupling."], "caution": "Some of these results are doubtful; see the notes after them.", "values": {"resistivity_300K_microohm_cm": 27, "resistivity_by_axis_300K_microohm_cm": {"a": 41, "b": 25, "c": 22}, "resistivity_rise_300K_percent_per_K": 0.35, "resistivity_77K_microohm_cm": 5.5, "resistivity_of_8nm_wire_along_best_of_three_axes_300K_microohm_cm": 40, "current_weighted_mean_free_path_300K_nm": 7.0, "drude_lifetime_300K_fs": 12, "electronic_thermal_conductivity_by_wiedemann_franz_300K_W_per_m_K": 27, "plasma_energy_eV": 3.9, "plasma_energy_by_axis_eV": {"a": 3.2, "b": 4.1, "c": 4.3}, "root_mean_square_fermi_speed_1e6_m_per_s": 0.5, "states_of_both_spins_at_fermi_level_per_eV_per_atom": 0.37, "electron_phonon_coupling_lambda": 0.38, "transport_electron_phonon_coupling": 0.35, "phonon_energy_below_which_half_of_the_transport_coupling_lies_meV": 12, "phonon_energy_below_which_half_of_the_resistivity_at_77K_lies_meV": 9.7}, "structure": {"cell": {"a": 8.433, "b": 4.809, "c": 4.769}, "sites": [["Ta", "4c", 0, 0.2323, 0.25], ["Pt", "8g", 0.162, 0.7211, 0.25]], "relaxed_in": "r²SCAN", "starting_structure": "a measured one from the Crystallography Open Database"}, "ground_state": {"method": "r²SCAN", "program": "dft", "energy_above_hull_meV_per_atom": 0, "magnetic_order": "none"}, "notes_on_the_results": {"notes": ["The values aren't for the structure given, but for the one to which it relaxes again in PBEsol without spin–orbit coupling, where its volume is 1.6% smaller.", "In μΩ cm, the resistivity is 1207 times the transport coupling, λ_tr, over the square of the plasma energy in eV, times 0.98 for how fully 300 K excites the phonons, and times 0.99 for the rest: the current favours the states that scatter least, and the bands change within kT of the Fermi level. The rise with temperature and the value at 77 K are by Ziman's formula, which at 77 K lay 10 to 80% above the full Boltzmann equation in our tests.", "The wire is a square one along c, the best of three directions at right angles, whose walls scatter every electron diffusely. Wires in other directions may differ: in our two tests on cubic metals, they gave up to 7% more in NiAl, and about twice as much in ReO₃.", "The mean free path isn't scaled to the converged plasma energy, and its convergence with the mesh for the Fermi surface wasn't checked. With an eighth of the points on the mesh for the Fermi surface, the resistivity comes out 2% higher, and changes by up to 2% along single directions, and the wire's differs by 1%. The full mesh's density of states is within 3% of the converged one. There were 2 runs, in which the phonons' mesh, the k-points and the Fermi surface's mesh stood for supercells of the following widths. At 14, 28 and 85 Å, the softest phonons depended much on their interpolation, and λ was 0.38. The run at 16, 33 and 99 Å gave this result. At q = (0, 0, 0.5), q = (0.5, 0.5, 0) and q = (1, 0, 0.5) in the reciprocal axes of the cell that is given, where a distortion would double the primitive cell, the phonons are merely interpolated, so an instability there could be missed."]}, "run_times": {"this_property": ["PBEsol single point, 2 runs (6 atoms): 3 s (96 k-points) and 11 s (972 k-points) on 4 vCPUs (Intel Xeon).", "PBEsol relaxation (6 atoms, 448 k-points, 6 steps): 11 s on 4 vCPUs (Intel Xeon).", "PBEsol+SOC DFPT electron–phonon coupling with its ground state, Boltzmann resistivity and Eliashberg equations, 2 runs (6 atoms): 30 min (6×6×6 k-mesh, 3×3×3 q-mesh, 18×18×18 fine k- and q-mesh) and 68 min (288 k-points, 36-point q-mesh, 7,776-point fine k- and q-mesh) on 60 vCPUs (Intel Xeon).", "Together these used 98 vCPU-hours."]}}